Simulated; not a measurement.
{"formula": "Cs3RbV2Br9", "space_group": "C2/m", "property": "refractive index and optical absorption", "method": {"name": "r²SCAN+U+rVV10 by independent particles, moved to HSE06's gap, without excitons, local fields, phonons or spin–orbit coupling", "program": "dft", "known_error": "Our tests don't cover a spectrum that fails its checks."}, "notes": ["HSE06 can hold up moments and open a false gap in a compound that is really a metal, as many with one d electron or a mixed valence are.", "The remaining notes are on the crystal's structure and ground state.", "In our tests on five chlorides and bromides, the gap in r²SCAN with a U was up to 1.5 eV too narrow.", "r²SCAN+U+rVV10 can choose the wrong magnetic order, or give one to a crystal that really has none.", "With a U, an order of the d orbitals can distort a crystal far more than it really does."], "caution": "Some of these results are doubtful; see the notes after them.", "values": {"refractive_index_at_589_nm": null, "onset_of_direct_absorption_at_1_per_μm_eV": null}, "structure": {"cell": {"a": 13.169, "b": 7.695, "c": 10.323, "beta": 90.4}, "sites": [["Cs", "2a", 0, 0, 0], ["Cs", "4i", 0.3321, 0, 0.2994], ["Rb", "2c", 0, 0, 0.5], ["V", "4i", 0.3354, 0, 0.8504], ["Br", "2b", 0, 0.5, 0], ["Br", "4e", 0.25, 0.25, 0], ["Br", "4i", 0.1765, 0, 0.7138], ["Br", "8j", 0.0871, 0.2641, 0.2886]], "relaxed_in": "r²SCAN+U+rVV10 (U = 1 eV on V)", "starting_structure": "a calculated one from the Alexandria database"}, "ground_state": {"method": "r²SCAN+U+rVV10", "program": "dft", "energy_above_hull_meV_per_atom": 73, "magnetic_order": "antiferromagnetic"}, "notes_on_the_results": {"notes": ["The unshifted direct gap is under 0.15 eV. The dipoles grow as one over that gap, and a shift doesn't shrink them, so the absorption near the edge can be far too high. So none of the figures in these notes is given as a value.", "Optical spectrum by independent particles, in the DFT code with r²SCAN+U+rVV10, without excitons, local fields, phonons or spin–orbit coupling. Every transition is moved up by 0.61 eV, which makes the least direct gap 0.75 eV, as in HSE06. That is also its band gap, to within 0.02 eV.", "The transition across r²SCAN+U+rVV10's least direct gap is weak: its Kane energy 2|p|²/m is 0.04 eV, as a mean over polarisations. No transition at that point up to 3.0 eV higher has a mean Kane energy of 1 eV. But absorption is strong just above that gap, from transitions at other k-points, so this one doesn't describe the edge, which is given no Kane energy.", "Averaged over polarisations, absorption reaches 1 per μm (10⁴ cm⁻¹) at 0.75 eV, which is at the band gap of 0.74 eV, and 10 per μm at 0.75 eV. At 589 nm (2.10 eV) it is 3.0 per μm.", "The polarisations' onsets lie close together: their spread, from where one reaches 1 per μm to where all do, is 0.02 eV.", "Up to 8 eV, the mean ε₂, smoothed by 0.1 eV, has peaks of 0.68 at 2.2 eV, 1.2 at 4.7 eV and 2.7 at 6.0 eV.", "With the ions held, the mean permittivity is 5.68 in the static limit, for a long-wave index of 2.38 and a birefringence of 1.361. At 589 nm the mean refractive index is 1.98 (1.80 at 18° from c, 2.02 along b and 2.11 at 17° from a), with a birefringence of 0.311. That photon's energy lies above the direct gap, so the index there is the real part of a complex one, and can change fast with the wavelength. The mean index doesn't rise from 656 nm to 486, where it is 1.81 and 1.78, so it has no Abbe number.", "Sunlight (AM1.5G) offers 58.2 mA/cm² above the band gap of 0.74 eV, of which a film 500 nm thick on a mirror, with no reflection at its front, absorbs 24.3. With only the radiative loss of a perfect absorber with that gap, the film's efficiency would be 9.9%.", "The shift exceeds the gap that it corrects, so the strength of the absorption near the edge is uncertain. In a magnet one shift for all transitions is crude, and those within an ion's own shell, which colour many such crystals, are missing.", "The remaining notes are on the crystal's structure and ground state.", "The crystal's relaxation began in space group P-3m1 with 15 atoms in the primitive cell, and didn't keep that symmetry."]}, "run_times": {"this_property": ["HSE06 single point with band energies, 3 runs (30 atoms, 9 k-points, spin-polarised): from 1.8 min (bands at 5 k-points) to 3.8 min (bands at 7 k-points) on 32 vCPUs (Intel Xeon), summing to 8.3 min.", "PBEsol+U single point, 2 runs (30 atoms, 4 k-points, spin-polarised): 28 to 39 s each on 4 vCPUs (Intel Xeon).", "PBEsol+U search for the lowest filling of the orbitals (30 atoms, 4 k-points, spin-polarised, light settings): 22 min on 4 vCPUs (Intel Xeon).", "r²SCAN+U+rVV10 single point with independent-particle optics (30 atoms, 144 k-points, 323 bands, k·p interpolation between the k-points, spin-polarised): 8.5 min on 16 vCPUs (Intel Xeon).", "r²SCAN+U+rVV10 single point with independent-particle optics (30 atoms, 144 k-points, 1 k-point for the optics, 60 empty bands, spin-polarised): 4.5 min on 16 vCPUs (Intel Xeon).", "Together these used 9.5 vCPU-hours."]}}